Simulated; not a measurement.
{"formula": "BaSi2O5", "space_group": "Pnma", "property": "relaxed structure and ground state", "method": {"name": "revPBE", "program": "dft", "in_general": "The crystal is relaxed with density functional theory in a plane-wave PAW code, using revPBE, a GGA functional, with spin. DFT starts from a learned potential's guess (PET-MAD or PET-OMat) where that lies near the starting structure, and from the starting structure too where the guess goes far. A few collinear magnetic orders are tried wherever a moment survives, and the relaxation keeps the starting symmetry unless such an order lowers it. All this is at 0 K, for perfectly ordered crystals, without zero-point energy, spin–orbit coupling, a Hubbard U or long-range dispersion forces."}, "structure": {"cell": {"a": 13.8, "b": 7.858, "c": 4.767}, "sites": [["Ba", "4c", 0.0442, 0.25, 0.2067], ["Si", "8d", 0.1843, 0.5482, 0.6537], ["O", "4c", 0.3362, 0.25, 0.0693], ["O", "8d", 0.0871, 0.0357, 0.7715], ["O", "8d", 0.2187, 0.0491, 0.3604]], "relaxed_in": "revPBE", "starting_structure": "a measured one from the Crystallography Open Database", "before_relaxation": {"space_group": "Pnma", "cell": {"a": 13.53, "b": 7.69, "c": 4.63}, "sites": [["Ba", "4c", 0.045, 0.25, 0.213], ["Si", "8d", 0.183, 0.55, 0.637], ["O", "4c", 0.348, 0.25, 0.02], ["O", "8d", 0.084, 0.03, 0.772], ["O", "8d", 0.22, 0.06, 0.354]]}}, "values": {"volume_Å3_per_atom": 16.15, "density_g_per_cm3": 3.51, "formation_energy_eV_per_atom": -2.784, "band_gap_eV": 4.9, "least_direct_gap_eV": 5.09, "magnetic_order": "none"}, "measured": ["Measured at an unlisted temperature: a = 13.530 Å, b = 7.690 Å and c = 4.630 Å (Douglass, American Mineralogist 43, 517, 1958; COD 9000082). The relaxed volume is 7.3% larger. In the measured cell, the relaxed fractional coordinates put every atom within 0.28 Å of its measured place."], "notes_on_the_results": {"notes": ["Relaxed BaSi₂O₅: space group Pnma, 32 atoms in the primitive cell, 16.15 Å³ per atom, 3.51 g/cm³", "Neighbours: Ba has 9 O at 2.74 to 3.23 Å. Si has 4 O (1 at 1.60 and 3 at 1.66 Å) [SiO₄ tetrahedron, angles 106 to 118°]. O1 has 2 Si at 1.66 Å (145° apart) and 1 Ba at 3.06 Å. O2 has 1 Si at 1.60 Å and 3 Ba (1 at 2.74, 1 at 2.89 and 1 at 3.23 Å). O3 has 2 Si at 1.66 Å (137° apart) and 1 Ba at 2.97 Å. The shortest Si–Si distance is 3.09 Å and Ba–Si 3.59 Å.", "DFT ends in this structure both from the starting structure and from a learned potential's guess.", "Formation energy: −2.784 eV per atom, from bcc Ba (space group Im-3m), Si (space group Fd-3m) and O₂ molecules.", "Magnetism: no moments survive from a start with parallel spins.", "Band gap (revPBE): 4.90 eV, indirect, from the zone-boundary point k = (0, 0.5, 0) to Γ. The least direct gap is 5.09 eV, at Γ. Here k is in the reciprocal axes of the conventional cell."]}, "run_times": {"this_calculation": ["The learned potential PET-MAD, first guess at the structure, which DFT may not use (32 atoms): 14 s on 4 vCPUs (AMD EPYC).", "revPBE single point, 3 runs (32 atoms): from 18 s (72 k-points) to 20 s (24 k-points, spin-polarised) on 4 vCPUs (AMD EPYC), summing to 58 s.", "revPBE relaxation (32 atoms, 24 k-points, 9 steps): 13 s on 16 vCPUs (AMD EPYC).", "revPBE relaxation (32 atoms, 12 k-points, 7 steps): 15 s on 4 vCPUs (AMD EPYC).", "revPBE single point with band energies (32 atoms, 24 k-points, bands at 45 k-points): 22 s on 16 vCPUs (AMD EPYC).", "revPBE single point with band energies (32 atoms, 24 k-points, bands at 8 k-points): 14 s on 4 vCPUs (AMD EPYC).", "Together these used 16 vCPU-minutes."]}}